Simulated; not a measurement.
{"formula": "La2NiCu3", "space_group": "Pmm2", "property": "relaxed structure and formation energy", "method": {"name": "r²SCAN", "program": "dft", "known_error": "On alloys and other crystals with few anions or none in our tests, it missed measured formation enthalpies by 0.05 eV per atom and volumes by 1.5% on average. Its competing phases and elements may have used any of our builds. Put on one zero, their energies agreed within 0.13 meV per atom in nine of ten, but about one magnetic run in fifty ended in another state."}, "notes": ["A learned potential took the relaxation's first steps, and DFT finished it. No distortion of lower symmetry was looked for, except any that an order of spins or orbitals brings, so the crystal may be unstable against one.", "The hull is built from a list of measured and predicted phases of these elements, in the same method. Most of those were relaxed by a learned potential and then loosely by DFT, which in a few left the potential's cell as it was.", "In our tests the cohesive energies of 22 transition metals missed by 0.4 eV per atom on average, and a compound carries its elements' errors in proportion.", "The states at the Fermi level are averaged over about 0.1 eV.", "A label such as La1 counts that element's sites, in the structure's order.", "The formation energy is relative to double hcp La, ferromagnetic fcc Ni and fcc Cu.", "Our list of phases has no other structure of this formula, so none was compared.", "The relaxed crystal is itself among the listed phases, one from the Materials Project."], "structure": {"cell": {"a": 3.9, "b": 4.259, "c": 7.308}, "sites": [["La", "1a", 0, 0, 0], ["La", "1b", 0, 0.5, 0.4813], ["Ni", "1c", 0.5, 0, 0.3195], ["Cu", "1c", 0.5, 0, 0.6529], ["Cu", "1d", 0.5, 0.5, 0.158], ["Cu", "1d", 0.5, 0.5, 0.8221]], "relaxed_in": "r²SCAN", "before_relaxation": {"source": "a calculated one from the Materials Project", "space_group": "Pmm2", "cell": {"a": 3.868, "b": 4.278, "c": 7.307}, "sites": [["La", "1a", 0, 0, 0], ["La", "1b", 0, 0.5, 0.4812], ["Ni", "1c", 0.5, 0, 0.3192], ["Cu", "1c", 0.5, 0, 0.6528], ["Cu", "1d", 0.5, 0.5, 0.1587], ["Cu", "1d", 0.5, 0.5, 0.8224]]}}, "values": {"formation_energy_eV_per_atom": -0.209, "energy_above_hull_meV_per_atom": 6, "cohesive_energy_eV_per_atom": 4.24, "band_gap_eV": 0.0, "states_at_fermi_level_per_eV_per_atom": 0.75, "unenhanced_sommerfeld_coefficient_mJ_per_K2_per_mol_of_atoms": 1.78, "density_g_per_cm3": 7.21, "volume_Å3_per_atom": 20.23, "magnetic_order": "none", "dimensions_of_bonding": 3, "is_polar": true, "nearest_neighbours_Å": {"Ni–Cu": 2.43, "Cu–Cu": 2.45, "La–Ni": 3.04, "La–Cu": 3.06}, "neighbours": {"La1": "2 Ni at 3.04 Å, 10 Cu (4 at 3.11, 4 at 3.17 and 2 at 3.20 Å) and 2 La at 3.90 Å", "La2": "8 Cu (2 at 3.06, 4 at 3.15 and 2 at 3.16 Å), 4 Ni at 3.12 Å and 2 La at 3.90 Å", "Ni": "3 Cu (2 at 2.43 and 1 at 2.44 Å) and 6 La (2 at 3.04 and 4 at 3.12 Å)", "Cu1": "1 Ni at 2.44 Å, 2 Cu at 2.46 Å and 6 La (4 at 3.15 and 2 at 3.20 Å)", "Cu2": "2 Ni at 2.43 Å, 1 Cu at 2.45 Å and 6 La (2 at 3.06 and 4 at 3.11 Å)", "Cu3": "3 Cu (1 at 2.45 and 2 at 2.46 Å) and 6 La (2 at 3.16 and 4 at 3.17 Å)"}, "shortest_distances_of_other_pairs_Å": {"Ni–Ni": 3.9}, "lowest_mixture_of_other_formulas": [{"formula": "LaCu2", "space_group": "P6/mmm", "share_of_atoms": 0.75, "formation_energy_eV_per_atom": -0.195, "structure_is_from": "the Materials Project"}, {"formula": "La7Ni16", "space_group": "I-42m", "share_of_atoms": 0.213, "formation_energy_eV_per_atom": -0.278, "structure_is_from": "the Materials Project"}, {"formula": "LaNi", "space_group": "Cmcm", "share_of_atoms": 0.037, "formation_energy_eV_per_atom": -0.264, "structure_is_from": "the Materials Project"}], "energy_above_that_mixture_meV_per_atom": 6}, "notes_on_the_results": {"notes": ["No lower state came from starting with parallel or opposed spins."]}, "run_times": {"relaxation_and_ground_state": ["r²SCAN single point, 14 runs: from 12 s (6 atoms, 72 k-points, spin-polarised) to 48 s (12 atoms, 140 k-points, spin-polarised, light settings) on 4 vCPUs (AMD EPYC), summing to 6.0 min.", "r²SCAN single point, 3 runs (12 atoms, 144 k-points, spin-polarised, light settings): 12 to 21 s each on 16 vCPUs (AMD EPYC), summing to 52 s.", "r²SCAN relaxation (6 atoms, 320 k-points, 6 steps): 35 s on 4 vCPUs (AMD EPYC).", "r²SCAN relaxation (6 atoms, 720 k-points, 5 steps): 18 s on 16 vCPUs (AMD EPYC).", "r²SCAN single point with band energies (6 atoms, 392 k-points, bands at 296 k-points): 12 s on 16 vCPUs (AMD EPYC).", "Together these used 48 vCPU-minutes."]}}